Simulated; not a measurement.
{"step": "Si–Si + H₂ → Si–H + H–Si", "site": "a vacancy of O", "place": "5.9 Å into the amorphous SiO₂ from interface 1, amorphous La₂O₃ under amorphous SiO₂", "stack": "amorphous La₂O₃ on amorphous SiO₂", "series": ["the reactions of one O vacancy (at O179, a vacancy of O) in a stack of amorphous La₂O₃ on amorphous SiO₂, by the reagent", "the step Si–Si + H₂ → Si–H + H–Si, at the O vacancy of amorphous SiO₂ in a stack of amorphous La₂O₃ on amorphous SiO₂, by its depth at interface 1, amorphous La₂O₃ under amorphous SiO₂"], "model": "The clean cell has 195 atoms and is 11.0 × 11.0 Å in the plane. It repeats 13 Å of amorphous La₂O₃ and 13 Å of amorphous SiO₂, with no vacuum. The periodic stack has 13 Å of amorphous La₂O₃ and 13 Å of amorphous SiO₂, with two abrupt interfaces and no hydrogen. Both glasses were melted and quenched together, with walls to keep their cations from mixing, on the learned potential NEP89, and then annealed on the learned potential PET-MAD, while a restraint kept the layers from polarising along the normal. This one was chosen from 8 that r²SCAN relaxed, by their energies, gaps, built-in fields and odd coordinations. r²SCAN aged it by keeping whichever of 280 local disturbances lowered it, and relaxed its atoms and its period at a fixed area. It is one model of many possible local structures.", "method": "Plane-wave PAW DFT in our DFT code, with waves that fade out about a cutoff of 510 eV and end at 561, the one k-point (¼, ¼, ¼) and 0.01 eV of Gaussian smearing. A model of springs sketched routes for this step, with its possible partners and the sides from which they meet. A learned potential followed those, and proposed 2 routes. The meta-GGA r²SCAN took a single point at each one's top, and relaxed the ends of the lowest 1, with all atoms free in a fixed lattice. It ran a climbing-image nudged elastic band of five inner images on 1 of them. The screened hybrid HSE06 then relaxed that route's ends and band again. The values in the double range-separated hybrid HISS are single points on HSE06's structures. The values in r²SCAN+rVV10 and the GGA RPBE are single points on r²SCAN's structures. The periodic images of each stage's fitted dipole are removed by this study's own model of layered dielectrics. Every functional's start, top and end were solved with a search for lower electronic states. This is one step at one site of one model, and another mechanism can be lower. The energies have no vibrations, tunnelling or temperature.", "known_errors": "Against 10 measured activation energies of H₂'s reaction with dangling bonds and of the H's loss, with zero-point terms, HSE06 was 0.35 eV off on average (16% of their size). That missed our marks, but beat predicting no change between like cases. The others' mean misses were: HISS 0.36 eV (17%), r²SCAN 0.39 eV (18%). At the Si and Ge of a channel, its barriers counted from H₂ in the gas were on average 0.33 eV too low (21%), and its energies to free an H atom 0.48 eV too high (18%). Some of the measured barriers count from H₂ dissolved in the oxide, which could move that first error by 0.1 eV (6%) either way. Those are all in Si, SiGe, SiC or SiO₂, and no other material's, passivant's or step's energy was checked. In 162 cases drawn at random, a wider search from another seed found a top over 0.1 eV lower in r²SCAN for 11, by up to 1.05 eV (65% of its barrier). In 124 cases, VASP's r²SCAN barrier on the same structures differed by 0.01 eV on average (0.9%). A site alone was relaxed once from the clean stack's structure, with no search for lower forms. ", "conventions": "The reaction energy is the end's less the start's. Each is this route's own local minimum, with the reactants or the products side by side, and their lowest form can lie well under it. Atoms keep their numbers in the clean stack, but for added ones and the site's own H, which follow those, and z runs across the layers. Each near atom is given in one periodic image, so a bond may cross the cell's edge. An IAO charge is an atom's charge in our DFT code's intrinsic atomic orbitals.", "bonds_in_HSE06": {"broken": ["Si97–Si103", "H196–H197"], "formed": ["Si97–H196", "Si103–H197"]}, "barrier_eV": {"HSE06": 1.99, "HISS": 2.1, "r²SCAN": 1.95, "r²SCAN+rVV10": 1.96, "RPBE": 2.05}, "reverse_barrier_eV": {"HSE06": 2.59, "HISS": 2.81, "r²SCAN": 2.62, "r²SCAN+rVV10": 2.61, "RPBE": 2.5}, "reaction_energy_eV": {"HSE06": -0.6, "HISS": -0.71, "r²SCAN": -0.67, "r²SCAN+rVV10": -0.66, "RPBE": -0.46}, "eV over the neutral site alone and H₂ in the gas": {"start": {"HSE06": 0.0, "HISS": -0.02, "r²SCAN": -0.06, "r²SCAN+rVV10": -0.15, "RPBE": 0.09}, "top": {"HSE06": 1.99, "HISS": 2.09, "r²SCAN": 1.9, "r²SCAN+rVV10": 1.81, "RPBE": 2.14}, "end": {"HSE06": -0.6, "HISS": -0.73, "r²SCAN": -0.72, "r²SCAN+rVV10": -0.8, "RPBE": -0.36}}, "agreement_of_the_functionals": {"spread_of_the_barrier": "0.15 eV, or 8% of HSE06's barrier", "all_give_the_reaction_energy_one_sign": true}, "paths": {"HSE06": {"distance_along_it_angstrom": [0.0, 1.63, 3.55, 5.11, 6.35, 8.11, 10.42], "uncorrected_energy_eV": [0.0, 0.04, 0.09, 0.03, 0.1, 1.99, -0.6], "lengths_angstrom": {"Si97–Si103": [2.43, 2.43, 2.43, 2.43, 2.45, 2.78, 3.64], "Si97–H196": [4.11, 3.56, 3.26, 3.04, 2.74, 1.69, 1.46], "Si103–H197": [6.55, 5.67, 4.73, 3.85, 3.04, 1.99, 1.45], "H196–H197": [0.74, 0.74, 0.74, 0.74, 0.74, 1.06, 1.88]}}, "r²SCAN": {"distance_along_it_angstrom": [0.0, 1.09, 2.85, 4.79, 6.74, 8.85, 11.26], "uncorrected_energy_eV": [0.0, 0.02, 0.08, 0.08, 0.06, 1.95, -0.67], "lengths_angstrom": {"Si97–Si103": [2.44, 2.44, 2.44, 2.45, 2.45, 2.79, 3.66], "Si97–H196": [4.21, 4.28, 3.5, 3.2, 2.9, 1.69, 1.46], "Si103–H197": [6.63, 5.76, 5.24, 4.37, 3.27, 2.01, 1.45], "H196–H197": [0.74, 0.74, 0.74, 0.74, 0.74, 1.06, 1.94]}}}, "hydrogen's_vibrations_in_r²SCAN": {"moving_atoms_with_all_others_held": ["H196", "H197"], "harmonic_modes_per_cm": {"start": [124, 131, 198, 251, 307, 4393], "top": ["1246i", 691, 1061, 1148, 1634, 1932], "end": [780, 852, 888, 961, 2296, 2388], "H₂ in the gas": [4437]}, "zero_point_energy_to_add_eV": {"barrier": {"H": 0.066, "D": 0.047}, "top_over_H₂_in_the_gas": {"H": 0.13, "D": 0.09}, "reverse_barrier": {"H": -0.105, "D": -0.075}, "reaction_energy": {"H": 0.171, "D": 0.121}}}, "rates": {"about": "Estimates as (kT/h) exp(−barrier/kT), with any zero-point term above, and with no entropy or tunnelling. They are for atoms that already lie as at that end, so the supply of a reactant isn't in them. A barrier under 0.15 eV has none, nor has a path with no top between its ends, or an end that is held or that lies over a dip. The isotope ratio is from the harmonic partition functions of the modes above. An error of 0.1 eV is a factor of 18 at 125 °C, and of 6 at 400 °C.", "forward at 125 °C": {"log10_per_second": {"HSE06": -13.1, "HISS": -14.5, "r²SCAN": -12.6, "r²SCAN+rVV10": -12.7, "RPBE": -13.9}, "spread_in_decades": 1.9, "rate_over_that_with_D_for_every_moving_H": 1.6}, "forward at 400 °C": {"log10_per_second": {"HSE06": -2.2, "HISS": -3.1, "r²SCAN": -1.9, "r²SCAN+rVV10": -2.0, "RPBE": -2.7}, "spread_in_decades": 1.2, "rate_over_that_with_D_for_every_moving_H": 1.9}, "reverse at 125 °C": {"log10_per_second": {"HSE06": -18.5, "HISS": -21.3, "r²SCAN": -18.9, "r²SCAN+rVV10": -18.8, "RPBE": -17.4}, "spread_in_decades": 3.9, "rate_over_that_with_D_for_every_moving_H": 2.7}, "reverse at 400 °C": {"log10_per_second": {"HSE06": -5.5, "HISS": -7.1, "r²SCAN": -5.7, "r²SCAN+rVV10": -5.6, "RPBE": -4.8}, "spread_in_decades": 2.3, "rate_over_that_with_D_for_every_moving_H": 1.9}}, "electrons_in_HSE06": {"gap of amorphous La₂O₃, eV": 4.72, "start": {"iao_charges": {"H196": 0.01, "H197": -0.01, "Si97": 1.4, "Si103": 1.38}, "localised orbitals over the valence edge of amorphous La₂O₃": [{"eV": -0.92, "spin": "both", "filling": 1.0, "largest_shares": {"Si103": 0.13, "Si97": 0.13, "O135": 0.05, "O147": 0.04}}]}, "top": {"iao_charges": {"H196": -0.13, "H197": 0.04, "Si97": 1.53, "Si103": 1.33}, "localised orbitals over the valence edge of amorphous La₂O₃": [{"eV": 0.62, "spin": "both", "filling": 1.0, "largest_shares": {"H196": 0.28, "Si103": 0.2, "H197": 0.17, "Si97": 0.06}}]}, "end": {"iao_charges": {"H196": -0.18, "H197": -0.19, "Si97": 1.59, "Si103": 1.57}, "localised orbitals over the valence edge of amorphous La₂O₃": [{"eV": -1.44, "spin": "both", "filling": 1.0, "largest_shares": {"H196": 0.11, "H197": 0.1, "O90": 0.05, "O77": 0.04}}]}}, "ends_in_HSE06": {"start": [{"atom": "H196", "bonds_angstrom": {"H197": 0.745}}, {"atom": "H197", "bonds_angstrom": {"H196": 0.745}}, {"atom": "Si97", "bonds_angstrom": {"O147": 1.625, "O90": 1.643, "O163": 1.643, "Si103": 2.434}, "bond_angles_degrees": [93.5, 101.1, 109.1, 110.1, 111.4, 129.1]}, {"atom": "Si103", "bonds_angstrom": {"O77": 1.641, "O135": 1.642, "O127": 1.648, "Si97": 2.434}, "bond_angles_degrees": [92.9, 107.2, 107.5, 109.7, 116.8, 121.0]}], "end": [{"atom": "H196", "bonds_angstrom": {"Si97": 1.459}}, {"atom": "H197", "bonds_angstrom": {"Si103": 1.448}}, {"atom": "Si97", "bonds_angstrom": {"H196": 1.459, "O163": 1.624, "O90": 1.625, "O147": 1.632}, "bond_angles_degrees": [104.0, 104.3, 106.4, 108.1, 117.2, 117.5]}, {"atom": "Si103", "bonds_angstrom": {"H197": 1.448, "O135": 1.624, "O77": 1.63, "O127": 1.634}, "bond_angles_degrees": [105.5, 107.7, 110.5, 110.6, 110.7, 111.5]}]}, "near_atoms_in_HSE06_angstrom": {"start": {"H197": [-3.69, 2.49, 2.26], "H196": [-3.48, 2.6, 1.55], "Si97": [-1.49, -0.51, -0.24], "Si103": [0.65, -1.67, -0.33], "O147": [-1.93, -0.33, 1.31], "O90": [-2.01, 0.77, -1.13], "O77": [1.85, -1.17, -1.34], "O127": [1.35, -2.05, 1.11], "O163": [-2.3, -1.74, -0.96], "O149": [3.05, 0.24, 0.37], "O135": [-0.01, -3.01, -0.99], "Si123": [3.34, -0.72, -0.91], "Si116": [-1.62, -3.21, -1.11], "Si117": [-2.36, -0.54, 2.85], "O162": [-1.63, -0.27, -3.46], "Si113": [-2.58, 0.77, -2.67], "O155": [-1.76, 0.65, 3.74], "Si100": [2.09, -3.22, 1.98], "O152": [-2.1, -3.97, 0.21], "O165": [0.03, -2.34, -3.84], "Si110": [-0.45, -0.89, -4.41], "O130": [4.25, -2.0, -0.57], "O143": [-3.96, -0.49, 3.02], "O129": [1.02, -4.41, 2.11], "O145": [-4.2, 0.42, -2.74], "O164": [4.9, 0.59, 2.1], "O144": [3.39, -3.75, 1.17], "Si119": [-2.38, -5.36, 0.94], "O44": [-3.48, 4.87, 0.03], "O150": [-5.43, 2.11, -1.18], "O59": [-2.8, 4.73, 4.64], "O82": [-5.08, 2.92, 4.72]}, "top, those over 0.1 Å from the start": {"H197": [0.0, 0.0, 0.0], "H196": [-0.48, 0.91, 0.23], "Si97": [-1.56, -0.31, -0.2], "Si103": [0.77, -1.81, -0.32], "O147": [-2.07, -0.44, 1.33], "O90": [-2.25, 0.81, -1.18], "O77": [2.0, -1.43, -1.35], "O127": [1.44, -2.15, 1.15], "O163": [-2.12, -1.65, -0.98], "O149": [2.98, 0.24, 0.29], "O135": [0.03, -3.12, -0.96], "Si113": [-2.68, 0.78, -2.75], "Si100": [2.18, -3.31, 2.02], "O130": [4.43, -1.93, -0.44], "O143": [-4.0, -0.45, 3.13], "O129": [1.12, -4.5, 2.15], "O145": [-4.28, 0.4, -2.88], "O164": [4.85, 0.44, 2.02], "O144": [3.49, -3.81, 1.18]}, "end, those over 0.1 Å from the start": {"H197": [0.5, -0.72, -0.57], "H196": [-0.71, 0.46, 0.25], "Si97": [-1.98, -0.17, -0.06], "Si103": [1.12, -2.03, -0.47], "O147": [-2.7, -0.36, 1.4], "O90": [-2.73, 0.81, -1.13], "O77": [2.49, -1.93, -1.36], "O127": [1.47, -2.29, 1.1], "O163": [-1.95, -1.61, -0.8], "O149": [3.09, 0.06, 0.23], "O135": [0.14, -3.17, -1.06], "Si123": [3.69, -0.95, -0.91], "Si116": [-1.49, -3.13, -1.05], "Si117": [-2.63, -0.54, 3.0], "O162": [-1.67, -0.14, -3.36], "Si113": [-2.8, 0.85, -2.75], "Si100": [2.26, -3.39, 2.0], "O152": [-1.97, -3.94, 0.25], "O165": [-0.02, -2.22, -3.78], "Si110": [-0.53, -0.77, -4.35], "O130": [4.86, -1.89, -0.33], "O143": [-4.16, -0.45, 3.55], "O129": [1.28, -4.66, 2.09], "O145": [-4.36, 0.48, -3.13], "O164": [4.92, 0.39, 1.98], "O144": [3.61, -3.75, 1.18], "Si119": [-2.22, -5.37, 0.92], "O44": [-3.3, 4.83, 0.01], "O150": [-5.46, 2.07, -1.33], "O59": [-2.72, 4.6, 4.59], "O82": [-5.0, 2.8, 4.73]}}, "run_times": ["r²SCAN relaxation in our DFT code (195 atoms): 94 s on 16 vCPUs (AMD EPYC).", "r²SCAN single point with a search for lower states in our DFT code, 5 runs (194 to 196 atoms): 114 to 502 s each on 16 vCPUs (AMD EPYC, Intel Xeon).", "sketches of the reaction's routes from a model of springs: 3 s on 2 vCPUs (AMD EPYC).", "searches for saddles and their ends with a learned potential, and not DFT (196 atoms): 44 s on one shared H100.", "r²SCAN single point in our DFT code, 2 runs (196 atoms): 63 to 71 s each on 16 vCPUs (AMD EPYC, Intel Xeon).", "r²SCAN relaxation of a reaction's end in our DFT code, 3 runs (194 to 196 atoms): 100 to 560 s each on 16 vCPUs (AMD EPYC, Intel Xeon).", "r²SCAN elastic band in our DFT code (196 atoms): 1,169 s on 16 vCPUs (AMD EPYC).", "HSE06 relaxation in our DFT code (195 atoms): 438 s on 16 vCPUs (AMD EPYC).", "HSE06 single point with a search for lower states in our DFT code (195 atoms): 28 s on one H200.", "HSE06 relaxation of a reaction's end in our DFT code, 3 runs (194 to 196 atoms): 450 to 664 s each on 16 vCPUs (AMD EPYC, AMD EPYC 9755, Intel Xeon).", "HSE06 elastic band in our DFT code (196 atoms): 2,435 s on 32 vCPUs (AMD EPYC).", "HSE06 single point with a search for lower states in our DFT code, 4 runs (194 to 196 atoms): 517 to 752 s each on 32 vCPUs (AMD EPYC).", "HISS single point with a search for lower states in our DFT code, 4 runs (194 to 196 atoms): 601 to 1,442 s each on 32 vCPUs (AMD EPYC, Intel Xeon).", "HISS single point with a search for lower states in our DFT code (195 atoms): 43 s on one H200.", "RPBE single point with a search for lower states in our DFT code, 5 runs (194 to 196 atoms): 129 to 265 s each on 16 vCPUs (AMD EPYC 9755, Intel Xeon, Intel Xeon 6975P-C).", "r²SCAN+rVV10 single point with a search for lower states in our DFT code, 5 runs (194 to 196 atoms): 109 to 332 s each on 16 vCPUs (AMD EPYC, AMD EPYC 9755, Intel Xeon).", "r²SCAN displacements of hydrogen in our DFT code, 3 runs (196 atoms): 433 to 704 s each on 16 vCPUs (Intel Xeon)."]}